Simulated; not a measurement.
{"formula": "MgTi8O16", "space_group": "P1", "property": "band gap and magnetic moments under pressure", "method": {"name": "r²SCAN+U (U = 1.4 eV on Ti), from cells of slightly less and more volume with the shape and atoms relaxed, at 0 K", "program": "dft", "known_error": "In our tests of r²SCAN on nine mostly stiff crystals without moments, the gap's dE/d ln V was on average 1.0 eV from the measured one and its dE/dP 7 meV per GPa, though a soft crystal's error per GPa can be many times that, and those tests say nothing of a magnet's slopes."}, "notes": ["The remaining notes are on the crystal's structure and ground state.", "r²SCAN+U can choose the wrong magnetic order, or give one to a crystal that really has none.", "A U can give moments to a compound with one d electron that really has none, as it does the metal SrVO₃, and VO₂, whose ions really pair.", "With a U, an order of the d orbitals can distort a crystal far more than it really does."], "caution": "The crystal's structure or ground state is in some doubt; see the notes after the results.", "structure": {"cell": {"a": 5.301, "b": 5.577, "c": 9.343, "alpha": 88.4, "beta": 87.05, "gamma": 89.23}, "sites": [["Mg", "1a", 0, 0, 0], ["Ti", "1a", 0.1116, 0.5708, 0.8525], ["Ti", "1a", 0.1305, 0.0995, 0.6207], ["Ti", "1a", 0.3727, 0.6053, 0.3772], ["Ti", "1a", 0.4161, 0.1143, 0.1404], ["Ti", "1a", 0.5861, 0.8914, 0.8542], ["Ti", "1a", 0.6309, 0.3956, 0.6218], ["Ti", "1a", 0.8732, 0.9076, 0.3763], ["Ti", "1a", 0.8865, 0.4327, 0.1435], ["O", "1a", 0.0388, 0.1024, 0.2146], ["O", "1a", 0.0505, 0.6103, 0.2676], ["O", "1a", 0.1642, 0.3379, 0.0019], ["O", "1a", 0.1714, 0.8462, 0.4812], ["O", "1a", 0.3182, 0.3591, 0.5041], ["O", "1a", 0.3301, 0.8578, 0.9998], ["O", "1a", 0.4471, 0.6166, 0.7724], ["O", "1a", 0.4521, 0.1107, 0.7311], ["O", "1a", 0.5484, 0.3977, 0.2266], ["O", "1a", 0.5539, 0.9003, 0.266], ["O", "1a", 0.6719, 0.6559, 0.4816], ["O", "1a", 0.6765, 0.1565, 0.002], ["O", "1a", 0.8195, 0.1445, 0.504], ["O", "1a", 0.8353, 0.666, 0.9997], ["O", "1a", 0.9559, 0.3877, 0.7297], ["O", "1a", 0.9572, 0.8925, 0.787]], "relaxed_in": "r²SCAN+U (U = 1.4 eV on Ti)", "starting_structure": "a calculated one from the Materials Project"}, "values": {"gap_slope_with_pressure_meV_per_GPa": -37.3, "gap_slope_with_log_volume_eV": 6.13, "least_direct_gap_slope_with_log_volume_eV": 5.8, "log_moment_slope_with_log_volume": -0.35, "hydrostatic_bulk_modulus_GPa": 164}, "ground_state": {"method": "r²SCAN+U", "program": "dft", "energy_above_hull_meV_per_atom": 57, "band_gap_eV": 0.55, "magnetic_order": "ferromagnetic", "kind_of_order_is_decided_in_this_method": false}, "notes_on_the_results": {"notes": ["With 2% less and more volume (steps of 0.02 in ln V), and the shape and atoms relaxed, in the same magnetic order, the pressure changes by +3.48 and −3.09 GPa, which is a bulk modulus of 164 GPa. Each 1% of volume changes a by 0.29%, b by 0.38% and c by 0.34%, and the angles too.", "The r²SCAN+U gap changes by −120 meV when squeezed and by +125 meV when stretched, so dE/d ln V is 6.13 eV and dE/dP is −37.3 meV per GPa.", "The least direct gap changes by −115 meV when squeezed and by +117 meV when stretched, so its dE/d ln V is 5.80 eV and its dE/dP is −35.3 meV per GPa.", "The integral of the spin density's size, which is 0.10 μB per atom, changes by +0.76% when squeezed and by −0.64% when stretched, so d ln m/d ln V is −0.35. The net moment doesn't change.", "The remaining notes are on the crystal's structure and ground state.", "The crystal's relaxation began in space group P-1 with 25 atoms in the primitive cell, and didn't keep that symmetry.", "The magnetic order is undecided, since the lowest states are too close to rank with confidence."]}, "run_times": {"this_property": ["r²SCAN+U relaxation in a fixed cell, 9 runs (25 atoms, 147 k-points, spin-polarised): from 3.4 min (5 steps) to 6.5 min (8 steps) on 16 vCPUs (AMD EPYC), summing to 46 min.", "r²SCAN+U single point with band energies, 3 runs (25 atoms, 147 k-points, bands at 64 k-points, spin-polarised): 69 to 79 s each on 16 vCPUs (AMD EPYC), summing to 3.7 min.", "Together these used 13 vCPU-hours."]}}